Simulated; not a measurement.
{"formula": "Ti2Rh", "space_group": "I4/mmm", "property": "relaxed structure and formation energy", "method": {"name": "r²SCAN", "program": "dft", "known_error": "On alloys and other crystals with few anions or none in our tests, it missed measured formation enthalpies by 0.05 eV per atom and volumes by 1.5% on average."}, "notes": ["A learned potential took the relaxation's first steps, and DFT finished it. No distortion of lower symmetry was looked for, except any that an order of spins or orbitals brings, so the crystal may be unstable against one.", "The hull is built from a list of measured and predicted phases of these elements, in the same method. Most of those were relaxed by a learned potential and then loosely by DFT, which in a few left the potential's cell as it was.", "In our tests the cohesive energies of 22 transition metals missed by 0.4 eV per atom on average, and a compound carries its elements' errors in proportion.", "The states at the Fermi level are averaged over about 0.1 eV.", "The formation energy is relative to ω-Ti (lower in r²SCAN than its usual form) and fcc Rh."], "values": {"formation_energy_eV_per_atom": -0.667, "energy_above_hull_meV_per_atom": 0, "cohesive_energy_eV_per_atom": 5.6, "band_gap_eV": 0.0, "states_at_fermi_level_per_eV_per_atom": 0.4, "unenhanced_sommerfeld_coefficient_mJ_per_K2_per_mol_of_atoms": 0.94, "density_g_per_cm3": 7.23, "volume_Å3_per_atom": 15.2, "magnetic_order": "none", "dimensions_of_bonding": 3, "is_polar": false, "nearest_neighbours_Å": {"Ti–Rh": 2.68}, "neighbours": {"Ti": "5 Rh (4 at 2.68 and 1 at 3.32 Å) and 9 Ti (4 at 2.77, 4 at 3.05 and 1 at 3.17 Å)", "Rh": "10 Ti (8 at 2.68 and 2 at 3.32 Å) and 4 Rh at 3.05 Å"}, "lowest_mixture_of_other_formulas": [{"formula": "Ti5Rh3", "space_group": "P4/mmm", "share_of_atoms": 0.667, "formation_energy_eV_per_atom": -0.692, "structure_is_from": "Alexandria"}, {"formula": "Ti3Rh", "space_group": "Immm", "share_of_atoms": 0.333, "formation_energy_eV_per_atom": -0.476, "structure_is_by_analogy": true}], "energy_above_that_mixture_meV_per_atom": -47}, "measured": ["Measured on Ti2Rh (phase not stated): Sommerfeld coefficient 1.58 mJ/(K²·mol of atoms) (low-temperature specific heat).", "Measured on Ti2Rh (phase not stated): band gap 0 eV (a metal, no gap).", "Measured on Ti2Rh (phase not stated): density 6.76 g/cm³."], "structure": {"cell": {"a": 3.049, "c": 9.808}, "sites": [["Ti", "4e", 0, 0, 0.3384], ["Rh", "2a", 0, 0, 0]], "relaxed_in": "r²SCAN", "before_relaxation": {"source": "a calculated one from the Materials Project", "space_group": "I4/mmm", "cell": {"a": 3.052, "c": 9.816}, "sites": [["Ti", "4e", 0, 0, 0.3384], ["Rh", "2a", 0, 0, 0]]}}, "notes_on_the_results": {"notes": ["Learned potentials relaxed some other structures of this formula and put them higher, and DFT didn't calculate them. The nearest is in space group Fd-3m, and is estimated to lie about 85 meV per atom higher.", "The relaxed crystal is itself among the listed phases, one from the Materials Project, and the Materials Project or the COD lists a sample in its space group.", "No lower state came from starting with parallel or opposed spins."]}, "run_times": {"relaxation_and_ground_state": ["r²SCAN single point, 9 runs: from 2 s (3 atoms, 784 k-points, light settings) to 33 s (6 atoms, 400 k-points, spin-polarised, light settings) on 4 vCPUs, summing to 1.9 min.", "r²SCAN relaxation (3 atoms, 800 k-points, 5 steps): 12 s on 4 vCPUs (Intel Xeon).", "r²SCAN relaxation (3 atoms, 4,608 k-points, 6 steps): 37 s on 16 vCPUs (Intel Xeon).", "r²SCAN single point with band energies (3 atoms, 972 k-points, bands at 387 k-points): 4 s on 4 vCPUs (AMD EPYC).", "Together these used 18 vCPU-minutes."]}}